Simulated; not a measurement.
{"material": "amorphous Al₆₁Mg₁₇B₁₄Si₈ oxynitride with 12% N", "nominal_atomic_percent": {"Al": 25.71, "B": 5.9, "Mg": 7.17, "N": 6.94, "O": 50.91, "Si": 3.37}, "how_its_cells_were_made": "The learned potential PET-MAD-S 1.6 cooled 6 melts of about 101 atoms (starting temperature 3100 to 3900 K) at 85 to 110 K/ps, with its pressure corrected to DFT's, to 45% of their starting temperature, and then to 300 K in a few ps. VASP, in r²SCAN+rVV10 without spin, then relaxed each glass's atoms and volume at 0 K. Springs kept the hot anions from pairing. So fast a quench leaves more disorder than a real glass has, and the composition may really crystallise or unmix.", "caution": "Some of these results are doubtful; see the notes after them.", "cell": "Number 4 of 6. One cell's values scatter about the glass's.", "atoms_in_the_cell": {"Al": 27, "B": 6, "Mg": 8, "N": 7, "O": 53, "Si": 3}, "structure": {"method": "A learned potential's quench, last relaxed in r²SCAN+rVV10 by our DFT code.", "cubic_cell_side_angstrom": 10.553, "positions_angstrom": {"Al": [[0.47, 7.35, 0.68], [6.61, 7.94, 7.58], [8.28, 7.72, 9.76], [3.73, 2.48, 0.66], [1.67, 8.61, 7.36], [6.02, 7.95, 1.71], [1.14, 0.83, 8.06], [3.36, 0.61, 6.11], [0.6, 3.16, 10.05], [3.87, 1.87, 3.61], [4.61, 4.09, 8.89], [4.35, 8.41, 6.57], [9.31, 9.14, 7.04], [7.19, 4.85, 8.4], [0.32, 7.88, 4.77], [0.07, 10.09, 2.9], [2.82, 9.74, 3.35], [5.9, 10.45, 5.03], [3.17, 7.14, 1.79], [6.42, 3.93, 3.59], [0.89, 2.01, 5.0], [8.56, 6.2, 5.96], [2.54, 4.76, 0.51], [0.68, 6.12, 8.78], [4.64, 4.23, 5.76], [5.58, 5.08, 0.85], [1.66, 5.78, 5.97]], "B": [[6.8, 1.52, 9.12], [5.98, 1.69, 6.85], [5.06, 0.18, 1.68], [8.68, 2.92, 10.15], [9.43, 9.71, 0.89], [8.46, 9.55, 4.47]], "Mg": [[8.57, 1.48, 4.96], [7.35, 0.18, 0.54], [1.93, 9.78, 0.37], [8.16, 6.3, 2.4], [4.21, 0.76, 8.8], [9.8, 3.72, 7.4], [0.89, 2.13, 2.3], [3.57, 7.15, 9.47]], "N": [[2.22, 7.79, 0.4], [4.6, 1.55, 6.97], [10.03, 3.06, 5.5], [4.04, 0.19, 4.44], [5.84, 9.73, 1.44], [4.35, 1.32, 1.87], [2.18, 5.59, 2.1]], "O": [[0.01, 9.0, 1.23], [4.11, 2.53, 9.54], [1.91, 7.3, 8.41], [10.42, 1.06, 3.85], [0.72, 6.12, 4.36], [5.86, 5.2, 4.75], [8.03, 8.84, 8.14], [0.48, 5.31, 7.24], [8.22, 4.84, 6.93], [3.01, 4.75, 5.86], [9.66, 7.61, 6.16], [0.37, 2.32, 8.53], [4.84, 6.73, 1.04], [8.66, 9.44, 10.39], [9.74, 2.75, 0.44], [10.49, 4.01, 2.99], [6.76, 4.78, 2.11], [1.25, 9.15, 3.97], [6.08, 4.53, 9.82], [4.88, 7.73, 8.1], [4.49, 7.34, 5.22], [5.43, 4.43, 7.36], [6.52, 7.31, 3.32], [7.28, 9.98, 3.99], [8.89, 10.15, 5.68], [8.65, 3.91, 9.22], [7.96, 3.07, 3.82], [7.03, 7.14, 5.94], [6.06, 0.47, 9.47], [0.95, 4.89, 10.03], [6.86, 2.13, 7.9], [4.98, 3.08, 4.26], [10.17, 6.41, 1.97], [3.74, 8.42, 2.77], [7.67, 1.94, 10.17], [10.01, 7.09, 9.73], [5.83, 9.33, 6.4], [9.39, 8.77, 3.79], [7.31, 6.63, 8.68], [1.94, 2.88, 0.68], [4.18, 4.07, 1.23], [1.7, 1.2, 6.38], [6.69, 1.37, 5.69], [8.74, 5.48, 4.32], [9.18, 0.16, 1.75], [2.28, 0.28, 9.29], [2.2, 2.38, 3.85], [7.49, 7.34, 0.83], [0.32, 9.76, 7.65], [1.68, 7.59, 5.95], [3.44, 5.21, 9.56], [1.73, 0.17, 2.12], [3.09, 9.58, 6.96]], "Si": [[5.92, 6.84, 4.74], [0.71, 5.5, 2.82], [9.33, 3.92, 4.24]]}}, "density": {"method": "The volume that VASP's r²SCAN+rVV10 gave after the learned potential's quench.", "known_error": "It was 4% from the measured density (root mean square) in 45 oxide glasses and dense films.", "g_per_cm3": 2.85}, "thermal_conductivity": {"method": "Calculated by the harmonic theory of Allen and Feldman, in r²SCAN+rVV10 without spin, by our plane-wave PAW DFT code. That relaxed the cell's atoms again at its volume, to 0.003 eV/Å, and found its force constants by perturbation theory, at 500 eV and Γ. They were interpolated to 4×4×4 wavevectors, with the long-ranged forces of the Born charges. A mode's diffusivity sums its couplings to the others by the heat flux, and we gave that sum's delta function a Gaussian's standard deviation of 1.5 meV, which is four spacings of the lower half of the modes. The modes have Bose–Einstein statistics, and the structure is frozen at every temperature. Anharmonicity, the long free paths of sound waves, any electrons' heat and a film's interfaces are left out.", "known_error": "It usually reads low, and it failed its check on films. For about 55 bulk oxide glasses at room temperature, it gave a median 0.8 of the measured value, and 0.65 to 1.1 for eight in ten. About a quarter of those were measured as diffusivities, which we multiplied by our own heat capacities. For 19 oxide and nitride films the median was 0.8 too, but that range was 0.5 to 1.6, and it predicted the changes between one laboratory's films no better than assuming none. In–Zn and In–Ga–Zn oxides read 0.45 to 0.75, and no oxide of Hf or Zr could be checked. Other temperatures are nearly unchecked, and the cold values can be much lower still, as Si₃N₄'s was at 100 K.", "cautions": ["Some of these results are doubtful; see the notes after them."], "at_300_k_w_per_m_k": 1.24, "along_x_y_and_z_at_300_k_w_per_m_k": [1.35, 1.13, 1.23], "by_temperature_w_per_m_k": {"100 K": 0.521, "150 K": 0.792, "200 K": 0.991, "250 K": 1.13, "300 K": 1.24, "400 K": 1.37, "500 K": 1.45, "600 K": 1.5}, "notes_on_the_results": {"cautions": ["In this cell, halving or doubling the Gaussian changes the value at 100 K by 10%."]}}, "dielectric_response": {"method": "Perturbation theory in r²SCAN+rVV10 by our DFT code, on a shifted 2×2×2 mesh, with the ions' part from the harmonic modes at Γ. One soft mode can dominate that part in a cell.", "known_error": "These weren't themselves checked against measurements. In 356 oxide cells both constants were a median 2% above those of a method in VASP, whose static constant erred by about 25% against measured oxides. That one was 1.6 to 1.8 times too high for five of nine films with much La or Zr, and only 0.4 to 0.6 of the four highest measured constants, those of Nb₂O₅, SrTa₂O₆, LaLuO₃ and a bismuth borate.", "electronic_dielectric_constant": 2.83, "static_dielectric_constant": 7.12, "mean_born_charges_e": {"Al": 2.69, "B": 1.93, "Mg": 2.01, "N": -2.05, "O": -1.79, "Si": 3.07}}, "notes_on_the_results": {"caution": ["In this cell, as last relaxed in r²SCAN+rVV10 by our DFT code, boron has only two neighbours within 2 Å at 1 of 6 sites. The learned potential's fast quench often leaves such atoms, which a real glass needn't have. In r²SCAN+rVV10, cells with them typically have a harmonic mode at 1,800 to 2,100 cm⁻¹, which cells without them lack."]}, "run_times": ["r²SCAN+rVV10 relaxation, perturbation theory with a field and Allen–Feldman sums in our DFT code (104 atoms): 383 s on 16 vCPUs (AMD EPYC)."]}